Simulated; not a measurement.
{"formula": "NdSb2", "space_group": "Cmce", "property": "Mössbauer parameters", "of": {"nucleus": "121Sb"}, "method": {"name": "r²SCAN+rVV10", "program": "our DFT code", "known_error": "In our tests its isomer shifts missed 16 measured ones by 0.5 mm/s on average, and its quadrupole couplings missed 83 measured ones of various elements, three of them Sb's, by 10% in the median."}, "notes": ["The parameters are for atoms at rest. Velocities are for the γ ray of 37.13 keV. The coupling is eQVzz, for the ground level's tabulated quadrupole moment Q of −543 mb (Stone, IAEA, INDC(NDS)-0833, 2021). A site's number counts its element's sites in the structure's order.", "The isomer shift is against InSb, from the density at the nucleus by a straight line that is fitted to the measured shifts of 16 sites. In our tests that line put InSb itself at +0.47 mm/s, and not at zero. How well it ranks similar crystals hasn't been tested. Any hyperfine field from the 4f moments of Nd is left out.", "Spin–orbit coupling is left out, which can move the gradients at and beside Sb. In our tests it moved some heavy elements' by next to nothing, and Bi's in Bi₂Se₃ by over half.", "The remaining notes are on the crystal's structure and ground state.", "Nd is calculated as trivalent, with its 4f electrons held in the core, so their moment and levels are left out. Its PAW file is pslibrary's, regenerated with an added f projector that was set by agreement with VASP.", "The ground state's values with spin–orbit coupling are our DFT code's without it, plus the changes that VASP finds in r²SCAN, since our DFT code can't add it with our PAW files that hold 4f electrons in the core."], "values": {"sites": {"Sb1": {"isomer_shift_mm_per_s": -1.17, "quadrupole_coupling_mm_per_s": 17.06, "Vzz_1e21_V_per_m2": -38.9, "asymmetry": 0.03, "Vzz_axis": "along c"}, "Sb2": {"isomer_shift_mm_per_s": 0.24, "quadrupole_coupling_mm_per_s": -15.66, "Vzz_1e21_V_per_m2": 35.7, "asymmetry": 0.01, "Vzz_axis": "towards a neighbouring Sb"}}, "mean_isomer_shift_mm_per_s": -0.46}, "structure": {"cell": {"a": 6.242, "b": 6.102, "c": 18.434}, "sites": [["Nd", "8f", 0, 0.1391, 0.1108], ["Sb", "8e", 0.25, 0.3736, 0.25], ["Sb", "8f", 0, 0.1344, 0.4379]], "relaxed_in": "r²SCAN+rVV10", "starting_structure": "a calculated one from the Materials Project"}, "ground_state": {"method": "r²SCAN+rVV10", "program": "our DFT code", "energy_above_hull_meV_per_atom": 2, "magnetic_order_without_4f_moments": "none"}, "notes_on_the_results": {"notes": ["By Löwdin's projections, Sb1's valence shell holds 1.68 s and 3.38 p electrons, of which the p orbital along the axis of Vzz holds 1.39 electrons, and the two across it 0.99 each on average; Sb2's valence shell holds 1.60 s and 3.63 p electrons, of which the p orbital along the axis of Vzz holds 0.96 electrons, and the two across it 1.34 each on average. These counts move charge from anions to cations, so they compare only between sites with like neighbours, and to about 0.03 electron. In our tests such counts followed large changes of a gradient, but not always those of about 10%. In a few test crystals an s electron was worth about −19 mm/s of shift, and a p electron +1.", "The remaining notes are on the crystal's structure and ground state.", "An estimate puts this formula's other structure higher. It rests on a stored DFT result in VASP's r²SCAN+rVV10, shifted by a fit to the scale of our DFT code's r²SCAN+rVV10. Only the shift depends on a structure that a learned potential relaxed."]}, "run_times": {"this_property": ["Our DFT code, r²SCAN+rVV10 single point with electric field gradients, 2 runs (12 atoms): 12 s (256 k-points) and 32 s (576 k-points) on 16 vCPUs (AMD EPYC).", "Our DFT code, r²SCAN+rVV10 single point (12 atoms, 256 k-points): 16 s on 16 vCPUs (AMD EPYC).", "Together these used 16 vCPU-minutes."]}}